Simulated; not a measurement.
{"property": "capture of carriers at a defect's level", "host": "SiGe, ordered as zinc blende (the real alloy is random)", "formula": "SiGe", "space_group": "F-43m", "defect": "C on a site of Si next to a vacancy of Si", "symbol": "C_Si–v_Si", "level": "(+1/0)", "series": ["Capture at the levels of C_Si–v_Si in SiGe, ordered as zinc blende (the real alloy is random)", "Capture at the (+1/0) level of C_Si in SiGe, ordered as zinc blende (the real alloy is random), alone and with a neighbouring defect", "Capture at the (+1/0) level of v_Si in SiGe, ordered as zinc blende (the real alloy is random), alone and with a neighbouring defect"], "method": "Every value is calculated by DFT, and not measured, in our plane-wave PAW DFT code. Each is under its method's name: the screened hybrid HSE06; DD-r²SCAN, which is r²SCAN with a share of 1/ε∞ = 0.081 of unscreened exact exchange; the middle-range hybrid HISS; or plain r²SCAN, whose gap is too narrow. The cell has 216 sites, on r²SCAN's lattice, with a shifted 2×2×2 k-mesh and smooth cutoffs centred on 390 eV (HSE06, DD-r²SCAN, HISS and r²SCAN). The defect's runs and the band edges take large frozen cores for Ge. Each charge's start came from a search of many sites, shapes and spins in r²SCAN and HSE06, on an earlier build. HSE06 relaxed those starts. To find two states that a downhill path joins, one charge's structure is then given the other charge and relaxed. Each method relaxed both states at those spins, and followed each along the line through the minima, with closed shells kept unpolarised. Lower electronic states were searched for at both minima's structures, and not at the other points. The points take a looser SCF tolerance than the default, which moved a test's energy by under 0.2 meV. Where the carrier leaves its orbital on the defect, the difference of the two curves is extended as a straight line. Levels have Kumagai and Oba's correction (Phys. Rev. B 89, 195205), and count from that method's own band edges. Cross-sections follow Alkauskas, Yan and Van de Walle (Phys. Rev. B 90, 075202), on each method's anharmonic curves. All take HSE06's electron–phonon coupling with the bands within 26 meV of the edge, uncorrected for the cell's charge, and a point charge's Sommerfeld factor at HSE06's harmonic mean mass. That analysis is by our own code. There is no spin–orbit coupling, dispersion term, vibrational entropy or narrowing of the gap by vibrations.", "lab_check": {"result": "This kind missed most of the marks that were set before it was compared with measurements. Only its levels passed. The figures are HSE06's, mostly for Si, Ge and GaN, and no gate oxide or silicon nitride was checked.", "levels": "Passed in HSE06 and DD-r²SCAN, and missed in the other two. 55 of 57 were found, and missed by 0.13 eV on average (10% of the gap), and by up to 0.67. DD-r²SCAN's missed by 0.13, HISS's by 0.18 and r²SCAN's by 0.28. Differences within a host missed by 0.14 eV, which is 90% of their mean size, though those over 0.2 eV had the right sign in 93% of pairs. The only three in oxides (Ga₂O₃ and ZnO) were all about 0.4 eV too shallow (34 to 71% of their depth). HSE06's gaps of GaN and AlN are 8% too narrow, and the other hybrids' 5 to 16% too wide. Oxides' gaps may be further off.", "relaxation_energies": "Missed. 20 were too large by 0.17 eV on average (53% of the measured mean), as an offset and not a factor, and the other hybrids' were larger still. In GaN about 0.07 eV of that comes from how the measured ones are defined. Changes within a host were good to 28%, and those over 0.1 eV had the right sign in 96% of pairs. Ten phonon energies were 37% too low, largely as they leave out the ions beyond the cell.", "light": "Missed. All 16 energies were too low, by 0.45 eV on average (17%; DD-r²SCAN's missed by 12% and HISS's by 11%) and by up to 1.3 in ZnO, though changes over 0.2 eV within a host all had the right sign. Ten widths in GaN were within 11% on average, but their order was unreliable.", "cross_sections": "Missed badly. 30 of 44 got a value. The 16 that release under three times their relaxation energy were off by a median factor of 10, and by up to 10⁵. The other 14 were off by a median factor of about 6,000, and by up to 10¹⁰ or more, nearly all too low, as were all 7 at attractive centres.", "barriers": "Missed. The cross-sections' own had a value for only 11, which missed by 0.02 eV on average, or as much as their size. Of the 16 classical barriers on the curves, 8 were under 0.1 eV, and the rest were 0.12 to 2.3 eV. So a high barrier or a small cross-section here doesn't show that the real capture is slow."}, "known_error": "A random sample, of 69 levels of 25 defects, was repeated in HSE06 in a cell about twice as large, at one k-point. In gaps over 2 eV the levels moved by 0.3% of the gap on average, the relaxation energies by 1.5% of their mean and the barriers by 5% of theirs. In narrower gaps those were 1.3%, 7% and 27%, the last mostly in a few cases. Cross-sections typically moved under twofold, but at worst by over 10⁵ (in Ge). By the later, fuller set of those repeats, about one in nine distances between the minima, and one in seven Huang–Rhys factors, moved by 10% or more. Searching 26 crossings in all coordinates changed their barriers by about 20% of their mean, and lowered 5 by over 0.1 eV. In a small cell, VASP's HSE06 repeated 172 sums of the two relaxation energies to 0.3% of their mean in the wider gaps, and to 0.5% in the narrower. In one more it ended in another electronic state, and was 55% higher. A barrier that rests on an extended curve is rough. Searching 61 defects again, with three times the random moves, found a lower state at 7 of their 183 stable charges (4%).", "definitions": "Q is the mass-weighted distance along the straight line from the higher charge's minimum (x = 0) to the lower's (x = 1). A charge's relaxation energy is its energy at the other's structure above its own minimum. Its phonon energy is from the cell's curvature along Q about that minimum, and its Huang–Rhys factor counts the phonons in its relaxation. A barrier on the curves is the least classical energy at which the two states meet, with the carrier at its band's edge. Tunnelling or a crossing off the line can make a real activation energy far lower, and a repulsive centre's field adds to it. Marcus's is (released − λ)²/4λ, for the mean relaxation energy λ, where the two are within twofold. A capture is inverted if it releases more than the final charge's relaxation energy. Light's energies are vertical ones, between the level and that band's edge. They're given where they lie in the gap and both charges keep the carrier on the defect, and don't show that it glows. A width is at half height, for a Gaussian. It takes one vibration along the line for all those in the cell, and so is narrower than they would give wherever soft and stiff ones both take part. A cross-section is for direct capture by many phonons alone, into one final structure, and is the coefficient over √(3kT/m), with the density-of-states mass. It leaves out capture through excited or hydrogen-like states, other vibrations, Auger capture and light, so a real one can be far larger. The carrier is taken to be in its band, though many oxides trap holes by themselves. A host's atom between the sites, with an empty site beside it, has sometimes just swung aside by about 1 Å, with its bonds whole. A small v is a vacancy.", "notes_with_values_in_HSE06_unless_they_name_another_method": ["Some of these results are doubtful; see the notes after them."], "band_gap_eV": {"HSE06": 1.09, "DD-r²SCAN": 1.1, "HISS": 1.35, "r²SCAN": 0.77}, "level_above_valence_band_eV": {"HSE06": 0.1, "DD-r²SCAN": 0.07, "HISS": 0.23, "r²SCAN": -0.05}, "distance_between_the_minima_u½Å": {"HSE06": 4.54, "DD-r²SCAN": 1.64, "HISS": 1.93, "r²SCAN": 3.51}, "longest_move_of_an_atom_Å": {"HSE06": 0.33, "DD-r²SCAN": 0.1, "HISS": 0.13, "r²SCAN": 0.22}, "states": [{"charge": 1, "net_spin_μB": 1, "structure_in_HSE06": "One C lies on a 4-fold site of Si, with 4 Ge at 2.06 to 2.08 Å. A 4-fold site of Si is empty, 4.00 Å from the C.", "relaxation_energy_eV": {"HSE06": 0.12, "DD-r²SCAN": 0.06, "HISS": 0.1, "r²SCAN": 0.06}, "phonon_energy_meV": {"HSE06": 9, "DD-r²SCAN": 14, "HISS": 15, "r²SCAN": 8}, "Huang_Rhys_factor": {"HSE06": 14.0, "DD-r²SCAN": 4.5, "HISS": 6.5, "r²SCAN": 7.3}}, {"charge": 0, "net_spin_μB": 0, "structure_in_HSE06": "One C lies on a 4-fold site of Si, with 4 Ge at 2.06 to 2.09 Å. A 4-fold site of Si is empty, 4.00 Å from the C.", "relaxation_energy_eV": {"HSE06": 0.12, "DD-r²SCAN": 0.07, "HISS": 0.1, "r²SCAN": 0.07}, "phonon_energy_meV": {"HSE06": 9, "DD-r²SCAN": 15, "HISS": 15, "r²SCAN": 7}, "Huang_Rhys_factor": {"HSE06": 13.0, "DD-r²SCAN": 4.8, "HISS": 6.8, "r²SCAN": 10.0}}], "electron_capture": {"reaction": "C_Si–v_Si(+1) + e⁻ → C_Si–v_Si(0)", "centre": "attractive", "energy_released_eV": {"HSE06": 0.99, "DD-r²SCAN": 1.03, "HISS": 1.12, "r²SCAN": 0.82}, "barrier_rests_on_an_extended_curve_in": "DD-r²SCAN, HISS and r²SCAN", "barrier_on_the_curves_eV": {"HSE06": "not found, as too few points count", "DD-r²SCAN": "over 2.5", "HISS": "over 2.5", "r²SCAN": "over 2.5"}, "Marcus's_barrier_eV": {"HSE06": 1.58, "DD-r²SCAN": "over 2.5", "HISS": "over 2.5", "r²SCAN": 2.07}, "emitted_light_eV": {"HSE06": 0.87, "DD-r²SCAN": 0.96, "HISS": 1.02, "r²SCAN": 0.75}, "its_width_at_0_K_eV": {"HSE06": 0.05, "DD-r²SCAN": 0.08, "HISS": 0.09}, "absorbed_light_that_frees_the_carrier_eV": {"DD-r²SCAN": 1.09, "HISS": 1.22}, "doubts_on_the_cross_section": "An attractive centre often captures much faster through its hydrogen-like states.", "direct_multiphonon_cross_section_at_300_K_cm²": {"r²SCAN": "under 1e-24"}, "in_HSE06": {"coupling_eV_per_u½Å": 0.0052, "coupling_taken_at": "C_Si–v_Si(0)", "Sommerfeld_factor_at_300_K": 6.7}}, "hole_capture": {"reaction": "C_Si–v_Si(0) + h⁺ → C_Si–v_Si(+1)", "centre": "neutral", "energy_released_eV": {"HSE06": 0.1, "DD-r²SCAN": 0.07, "HISS": 0.23, "r²SCAN": -0.05}, "barrier_rests_on_an_extended_curve_in": "DD-r²SCAN and r²SCAN", "barrier_on_the_curves_eV": {"HSE06": 0.0, "DD-r²SCAN": 0.0, "HISS": 0.06, "r²SCAN": 0.05}, "Marcus's_barrier_eV": {"HSE06": 0.0, "DD-r²SCAN": 0.0, "HISS": 0.04, "r²SCAN": 0.05}, "emitted_light_eV": {"HISS": 0.13}, "its_width_at_0_K_eV": {"HISS": 0.09}, "absorbed_light_that_frees_the_carrier_eV": {"HSE06": 0.22, "DD-r²SCAN": 0.14, "HISS": 0.33}, "direct_multiphonon_cross_section_at_300_K_cm²": {"HSE06": 3.2e-14}, "in_HSE06": {"coupling_eV_per_u½Å": 0.011, "coupling_taken_at": "C_Si–v_Si(+1)", "Sommerfeld_factor_at_300_K": 1.0, "coefficient_at_300_K_cm³_per_s": 5.6e-07, "cross_section_cm²": {"150 K": 6.2e-14, "450 K": 2.2e-14}, "its_activation_energy_near_300_K_eV": -0.03}}, "agreement_between_methods": {"the_level_lies": {"in the gap's lower half": "HSE06, DD-r²SCAN and HISS", "outside the gap": "r²SCAN"}, "the_lower_barrier_on_the_curves_is": {"the hole's": "DD-r²SCAN, HISS and r²SCAN"}, "the_electron's_capture_is": {"inverted": "HSE06, DD-r²SCAN, HISS and r²SCAN"}, "the_hole's_capture_is": {"not inverted": "HSE06 and r²SCAN", "inverted": "DD-r²SCAN and HISS"}, "range_of_λ_among_the_hybrids_as_percent_of_its_mean": 54}, "atoms_in_HSE06": {"orbital_that_takes_the_carrier": "By Löwdin's projections at x = 0.5 and one k-point, which can make like atoms differ, it has 29% on Ge6 (mostly p), 8% on Ge5 (mostly p) and 7% on Ge7 (mostly p), and 18% on the half of the atoms that is furthest from the defect.", "bonds_and_near_distances_that_change_most_Å_from_+1_to_0": ["Ge7–Ge5 3.694 → 3.129", "Ge7–Ge6 3.799 → 3.651", "Ge1–Ge6 3.883 → 3.742", "Ge7–Si2 2.413 → 2.510", "Ge5–Si3 2.428 → 2.512", "Si3–Ge10 2.433 → 2.471", "Si2–Ge9 2.470 → 2.505", "Si1–Ge8 2.470 → 2.437", "Si4–Ge6 2.408 → 2.434"], "shortest_distances_between_a_vacancy's_neighbours_Å": ["Ge–Ge 3.69 → 3.13 (3.92 in the perfect crystal)", "Ge–Ge 3.69 → 3.67 (3.92 in the perfect crystal)", "Ge–Ge 3.80 → 3.65 (3.92 in the perfect crystal)", "Ge–Ge 3.88 → 3.74 (3.92 in the perfect crystal)", "Ge–Ge 3.88 → 3.77 (3.92 in the perfect crystal)", "Ge–Ge 4.18 → 4.07 (3.92 in the perfect crystal)"], "columns": "atom | place at x = 0, in Å from the defect's middle | move to x = 1, in Å | moments at x = 0 and 1, in μB", "nearest_atoms": ["C1 | 1.41 -1.41 0.00 | -0.02 -0.02 0.00 | 0.05 0.04", "Ge1 | 0.20 -0.20 1.14 | -0.05 -0.03 -0.02 | 0.36 0.35", "Ge2 | 0.18 -2.59 -1.20 | -0.01 -0.02 -0.02 | 0.01 0.00", "Ge3 | 2.59 -0.18 -1.20 | -0.05 0.01 0.01 | 0.01 0.00", "Ge4 | 2.60 -2.60 1.22 | -0.01 0.00 0.00 | 0.03 0.02", "Ge5 | -2.75 2.75 1.22 | 0.20 0.07 -0.12 | 0.22 0.01", "Ge6 | -2.77 0.09 -1.34 | 0.07 -0.06 0.05 | -0.04 -0.33", "Ge7 | -0.09 2.77 -1.34 | -0.23 0.01 0.24 | -0.04 -0.04", "Si1 | -1.31 -1.31 -2.65 | -0.04 -0.06 -0.03 | 0.00 -0.04", "Si2 | 1.31 1.31 -2.65 | -0.14 0.05 0.12 | 0.00 0.01", "Si3 | -4.13 1.42 2.71 | 0.12 0.02 -0.11 | 0.02 0.00", "Si4 | -4.17 1.46 -2.74 | 0.05 -0.05 0.04 | 0.00 -0.02", "Ge8 | -2.76 -2.71 -4.08 | 0.00 -0.04 -0.03 | 0.00 -0.03", "Ge9 | 2.71 2.76 -4.08 | -0.07 -0.01 0.07 | 0.00 0.00", "Ge10 | -5.55 2.80 4.13 | 0.07 -0.01 -0.06 | 0.02 0.00"]}, "curves_in_HSE06": {"columns": "x | Q in u½Å | the cell's energy in eV above its own minimum, of C_Si–v_Si(+1) | of C_Si–v_Si(0). Brackets mark a point that the curve leaves out, as one charge's electrons are changing their state there or before it, and a dash one that wasn't obtained.", "points": ["-2.74 | -12.44 | 2.607 | –", "-2.09 | -9.48 | 1.415 | –", "-1.46 | -6.62 | 0.629 | –", "-0.90 | -4.10 | 0.216 | (0.467)", "0.00 | 0.00 | 0.000 | 0.117", "0.25 | 1.14 | 0.011 | 0.076", "0.50 | 2.27 | 0.038 | 0.041", "0.75 | 3.41 | 0.075 | 0.012", "1.00 | 4.54 | 0.121 | 0.000", "1.88 | 8.55 | (0.504) | 0.261", "2.25 | 10.24 | (0.938) | 0.678", "2.62 | 11.89 | – | 1.503", "2.91 | 13.22 | – | 2.713"]}, "host_crystal": {"primitive_cell_Å": ["2.7734 -2.7734 0.0000", "-2.7734 0.0000 -2.7734", "2.7734 2.7734 0.0000"], "supercell_matrix": [[3, 6, 3], [3, 0, 3], [3, 0, -3]], "nearest_image_Å": 16.6, "means_over_directions_in_HSE06": {"optical_permittivity": 12.37, "static_permittivity": 12.4}, "masses_of_one_band_and_valley_in_HSE06": {"electron": {"density_of_states": 0.33, "harmonic_mean": 0.26}, "hole": {"density_of_states": 0.46, "harmonic_mean": 0.16}}}, "notes_on_the_results": {"notes_with_values_in_HSE06_unless_they_name_another_method": ["The search for starts, in HSE06 or r²SCAN, met a state well under its own lowest C_Si–v_Si(0), at this charge or another, in which the host had rearranged further or another defect had formed. That state wasn't taken as a start.", "In the search for starts C_Si–v_Si(0) had another spin within 0.1 eV, so its spin is undecided.", "In r²SCAN the search's lowest C_Si–v_Si(0) had a net spin of 2 μB, but that method's values here are at HSE06's spin.", "C_Si–v_Si(0) has opposed moments, and may be a broken-symmetry stand-in for its true spin state.", "In DD-r²SCAN and HISS an atom ended over 0.25 Å from its start, so the values are for another structure than HSE06's.", "In r²SCAN the level lies outside the gap, so one of the two charges would give up its carrier to a band.", "In r²SCAN the carrier changes its orbital on the defect between the minima. The curves keep to one orbital, so barriers beyond that change are less sure."]}, "run_times": ["HSE06 relaxation and search for lower electronic states in our DFT code, 3 runs (215 atoms): 44 to 55 s each on one H200.", "HSE06 in our DFT code: both charges' relaxations, the points of both curves, and the searches for lower electronic states (215 atoms): 544 s on one H200.", "HSE06 relaxation of the perfect supercell, and band edges in the primitive cell, in our DFT code (216 atoms): 18 s on one H200.", "HSE06 electron–phonon couplings with the band edges in our DFT code (215 atoms): 453 s on one H200.", "DD-r²SCAN in our DFT code: both charges' relaxations, the points of both curves, and the searches for lower electronic states (215 atoms): 764 s on one H200.", "DD-r²SCAN relaxation of the perfect supercell, and band edges in the primitive cell, in our DFT code (216 atoms): 28 s on one H200.", "HISS in our DFT code: both charges' relaxations, the points of both curves, and the searches for lower electronic states (215 atoms): 617 s on one H200.", "HISS relaxation of the perfect supercell, and band edges in the primitive cell, in our DFT code (216 atoms): 36 s on one H200.", "r²SCAN in our DFT code: both charges' relaxations, the points of both curves, and the searches for lower electronic states (215 atoms): 2,276 s on 32 vCPUs (AMD EPYC).", "r²SCAN relaxation of the perfect supercell, and band edges in the primitive cell, in our DFT code (216 atoms): 45 s on 32 vCPUs (AMD EPYC)."]}